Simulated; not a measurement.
{"formula": "Y2RuZn4", "space_group": "P4/nmm", "property": "relaxed structure and formation energy", "method": {"name": "r²SCAN", "program": "dft", "known_error": "On alloys and other crystals with few anions or none in our tests, it missed measured formation enthalpies by 0.05 eV per atom and volumes by 1.5% on average. Its competing phases and elements may have used any of our builds. Put on one zero, their energies agreed within 0.13 meV per atom in nine of ten, but about one magnetic run in fifty ended in another state."}, "notes": ["A learned potential took the relaxation's first steps, and DFT finished it. No distortion of lower symmetry was looked for, except any that an order of spins or orbitals brings, so the crystal may be unstable against one.", "The hull is built from a list of measured and predicted phases of these elements, in the same method. Most of those were relaxed by a learned potential and then loosely by DFT, which in a few left the potential's cell as it was.", "In our tests the cohesive energies of 22 transition metals missed by 0.4 eV per atom on average, and a compound carries its elements' errors in proportion.", "The states at the Fermi level are averaged over about 0.1 eV.", "A label such as Y1 counts that element's sites, in the structure's order.", "The formation energy is relative to hcp Y (ferromagnetic in r²SCAN, unlike the real metal; the moments lower that metal by about 40 meV per Y atom), hcp Ru and hcp Zn.", "Our list of phases has no other structure of this formula, so none was compared."], "structure": {"origin_choice": 2, "cell": {"a": 6.907, "c": 5.285}, "sites": [["Y", "2a", 0.75, 0.25, 0], ["Y", "2c", 0.25, 0.25, 0.2298], ["Ru", "2b", 0.75, 0.25, 0.5], ["Zn", "8j", 0.0636, 0.0636, 0.7051]], "relaxed_in": "r²SCAN", "before_relaxation": {"source": "a calculated one, made by putting other elements into a structure from the Materials Project or the Crystallography Open Database and relaxing it with the learned potential PET-OMat", "space_group": "P4/nmm", "origin_choice": 2, "cell": {"a": 6.978, "c": 5.34}, "sites": [["Y", "2a", 0.75, 0.25, 0], ["Y", "2c", 0.25, 0.25, 0.2239], ["Ru", "2b", 0.75, 0.25, 0.5], ["Zn", "8j", 0.0632, 0.0632, 0.7051]]}}, "values": {"formation_energy_eV_per_atom": -0.427, "energy_above_hull_meV_per_atom": 0, "cohesive_energy_eV_per_atom": 3.35, "band_gap_eV": 0.0, "states_at_fermi_level_per_eV_per_atom": 0.13, "unenhanced_sommerfeld_coefficient_mJ_per_K2_per_mol_of_atoms": 0.32, "density_g_per_cm3": 7.12, "volume_Å3_per_atom": 18.01, "magnetic_order": "none", "dimensions_of_bonding": 3, "is_polar": false, "nearest_neighbours_Å": {"Zn–Zn": 2.5, "Y–Ru": 2.64, "Y–Zn": 2.96}, "neighbours": {"Y1": "2 Ru at 2.64 Å (180° apart), 8 Zn at 2.96 Å and 4 Y at 3.66 Å", "Y2": "12 Zn (4 at 3.08, 4 at 3.10 and 4 at 3.32 Å) and 4 Y at 3.66 Å", "Ru": "2 Y at 2.64 Å and 8 Zn at 2.74 Å", "Zn": "3 Zn (1 at 2.50 and 2 at 2.57 Å), 2 Ru at 2.74 Å and 5 Y at 2.96 to 3.32 Å"}, "lowest_mixture_of_other_formulas": [{"formula": "YZn2", "space_group": "Imma", "share_of_atoms": 0.571, "formation_energy_eV_per_atom": -0.453, "structure_is_by_analogy": true}, {"formula": "YRuZn4", "space_group": "F-43m", "share_of_atoms": 0.286, "formation_energy_eV_per_atom": -0.33, "structure_is_from": "Alexandria"}, {"formula": "YRu2", "space_group": "P6_3/mmc", "share_of_atoms": 0.143, "formation_energy_eV_per_atom": -0.314, "structure_is_from": "the Materials Project"}], "energy_above_that_mixture_meV_per_atom": -30}, "notes_on_the_results": {"notes": ["The relaxed crystal is itself among the listed phases, one built by analogy with a form of Ce₂RuZn₄.", "No lower state came from starting with parallel or opposed spins.", "It has no gap, as the valence and conduction bands overlap, by at least 0.49 eV."]}, "run_times": {"relaxation_and_ground_state": ["The learned potential PET-MAD, first guess at the structure, which DFT may not use (14 atoms): 12 s on 4 vCPUs (Intel Xeon).", "r²SCAN single point, 8 runs (14 atoms): from 10 s (128 k-points, light settings) to 26 s (175 k-points, spin-polarised, light settings) on 4 vCPUs (AMD EPYC), summing to 2.4 min.", "r²SCAN single point, 4 runs (28 atoms, spin-polarised, light settings): from 10 s to 21 s (both of those: 64 k-points) on 16 vCPUs (AMD EPYC), summing to 70 s.", "r²SCAN relaxation (14 atoms, 144 k-points, 6 steps): 10 s on 16 vCPUs (AMD EPYC).", "r²SCAN single point with band energies, 2 runs (14 atoms, 160 k-points): 13 s (bands at 108 k-points) and 25 s (bands at 314 k-points) on 16 vCPUs (AMD EPYC).", "r²SCAN single point with band energies, 2 runs (14 atoms, 160 k-points): 20 s (bands at 30 k-points) and 25 s (bands at 36 k-points) on 4 vCPUs (AMD EPYC).", "Together these used 45 vCPU-minutes."]}}